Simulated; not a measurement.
{"material": "amorphous Zr₀.₈Al₀.₂O₁.₃₈N₀.₃₅ on GaN", "family": "amorphous insulators on GaN and silicon carbide", "design": {"channel": "GaN", "host": "Zr", "guest": "Al", "share": 0.2, "nitrogen": 0.2}, "what": "one periodic stack of amorphous Zr₀.₈Al₀.₂O₁.₃₈N₀.₃₅ and GaN(0001), with two interfaces", "formula": "Al8Ga120Zr33H18N136O63", "method": "Quenched from the melt with the learned potential PET-MAD, and partly relaxed in r²SCAN with the channel's inner planes held. The barriers use this stack's line-up, HSE06 edges for the channel, and dielectric-dependent PBE0 edges for the vibrating glass. The channel is two mirrored halves, whose backs are capped with hydrogen and face each other across a gap.", "check_against_measurements": {"summary": "Barriers for holes were compared with 18 photoemission values from three groups, mostly of simple oxides on GaN. A change of insulator within one group's values was 0.63 eV off, against 1.03 eV for predicting no change, but among the metal oxides alone it was hardly better than predicting no change. Barriers for electrons failed the same check (1.6 eV off, no better than no change), and oxynitrides, the interface's own dipole and the other properties are unchecked.", "properties": {"barrier for holes": {"bar": "missed, with an error in a change of 0.63 eV, where 0.5 was allowed and predicting no change gives 1.03", "least_change_taken_as_resolved": "0.65 eV"}}, "failed": {"barrier for electrons": "an error in a change of 1.63 eV, against a bar of 0.50 and 1.60 for predicting no change"}}, "known_limit": "Against 12 measured cases on GaN and SiC, ten of this method's conduction edges were within about 0.8 eV, as often high as low. MgO's was about 3 eV too low, and that of an oxide of Al and Ti 1.5 eV too high. So a change in the barrier for electrons between insulators was no better than predicting none.", "caveats": ["By our own rule, a cell is partly crystallised if its cations' strongest Bragg peak is over half a perfect crystal's. Glassy ones have 0.15 to 0.4 of it, and some lie between.", "The hybrid's gaps of these glasses can miss those of real films by about 2 eV either way. Silica's is 9.9 eV against a measured 8.9 (Afanas'ev and Stesmans, 2000), and MgO's barriers on GaN are 2.3 eV for holes and 0.1 for electrons, against a measured 1.2 and 2.8 (Supardan and colleagues, 2019)."], "against_photoemission": "This very pair wasn't compared. In the check's ZrO₂ on GaN, the insulator's conduction edge over the channel's valence edge is 0.32 eV below one group's measured value, and the barrier for holes is 0.75 eV above one group's measured value. Nitrogen moves the valence edge, and this design may miss by another amount.", "quench_ps": 13.8, "partly_crystallised": false, "strongest_bragg_peak_of_the_cations": 0.229, "barriers_ev": {"electrons": 1.166, "holes": 0.096}, "r2scan_gap_at_one_k_point_ev": 1.991, "largest_force_left_ev_angstrom": 0.088, "structure_from_learned_potential": {"lattice_angstrom": [[9.567, 5.524, 0.0], [-9.567, 5.524, 0.0], [0.0, 0.0, 46.39]], "sites_fractional": [["Ga", 0.0006, 0.5028, 0.6056], ["Ga", 0.1693, 0.8383, 0.6071], ["Ga", 0.9996, 0.0007, 0.6029], ["Ga", 0.1666, 0.3351, 0.6053], ["Ga", 0.3342, 0.6703, 0.6085], ["Ga", 0.3326, 0.1662, 0.6041], ["Ga", 0.4969, 0.4972, 0.6032], ["Ga", 0.6663, 0.8322, 0.6024], ["Ga", 0.502, 0.0049, 0.6042], ["Ga", 0.6692, 0.3327, 0.6035], ["Ga", 0.8319, 0.6653, 0.6045], ["Ga", 0.8355, 0.1686, 0.6018], ["N", 0.1685, 0.6704, 0.5928], ["N", 0.3351, 0.0015, 0.5908], ["N", 0.1672, 0.1694, 0.5908], ["N", 0.3325, 0.5038, 0.5918], ["N", 0.4978, 0.8351, 0.5918], ["N", 0.5013, 0.3325, 0.5908], ["N", 0.6652, 0.6638, 0.5902], ["N", 0.8319, 0.9991, 0.5896], ["N", 0.6668, 0.1661, 0.5896], ["N", 0.835, 0.5011, 0.5906], ["N", 0.0001, 0.8323, 0.591], ["N", 0.0031, 0.3381, 0.5907], ["Ga", 0.1673, 0.6674, 0.5501], ["Ga", 0.3331, 0.9996, 0.5489], ["Ga", 0.167, 0.1676, 0.5487], ["Ga", 0.3329, 0.5013, 0.5494], ["Ga", 0.4985, 0.8331, 0.5492], ["Ga", 0.5002, 0.333, 0.5486], ["Ga", 0.6669, 0.666, 0.5484], ["Ga", 0.8332, 0.9996, 0.548], ["Ga", 0.6661, 0.1663, 0.548], ["Ga", 0.8342, 0.5004, 0.5488], ["Ga", 0.0006, 0.8328, 0.549], ["Ga", 0.0011, 0.3348, 0.5487], ["N", 0.0, 0.5, 0.535], ["N", 0.1667, 0.8333, 0.535], ["N", 0.0, 0.0, 0.535], ["N", 0.1667, 0.3333, 0.535], ["N", 0.3333, 0.6667, 0.535], ["N", 0.3333, 0.1667, 0.535], ["N", 0.5, 0.5, 0.535], ["N", 0.6667, 0.8333, 0.535], ["N", 0.5, 0.0, 0.535], ["N", 0.6667, 0.3333, 0.535], ["N", 0.8333, 0.6667, 0.535], ["N", 0.8333, 0.1667, 0.535], ["Ga", 0.0, 0.5, 0.4928], ["Ga", 0.1667, 0.8333, 0.4928], ["Ga", 0.0, 0.0, 0.4928], ["Ga", 0.1667, 0.3333, 0.4928], ["Ga", 0.3333, 0.6667, 0.4928], ["Ga", 0.3333, 0.1667, 0.4928], ["Ga", 0.5, 0.5, 0.4928], ["Ga", 0.6667, 0.8333, 0.4928], ["Ga", 0.5, 0.0, 0.4928], ["Ga", 0.6667, 0.3333, 0.4928], ["Ga", 0.8333, 0.6667, 0.4928], ["Ga", 0.8333, 0.1667, 0.4928], ["N", 0.1667, 0.6667, 0.4791], ["N", 0.3333, 1.0, 0.4791], ["N", 0.1667, 0.1667, 0.4791], ["N", 0.3333, 0.5, 0.4791], ["N", 0.5, 0.8333, 0.4791], ["N", 0.5, 0.3333, 0.4791], ["N", 0.6667, 0.6667, 0.4791], ["N", 0.8333, 1.0, 0.4791], ["N", 0.6667, 0.1667, 0.4791], ["N", 0.8333, 0.5, 0.4791], ["N", 0.0, 0.8333, 0.4791], ["N", 1.0, 0.3333, 0.4791], ["Ga", 0.1667, 0.6667, 0.4369], ["Ga", 0.3333, 1.0, 0.4369], ["Ga", 0.1667, 0.1667, 0.4369], ["Ga", 0.3333, 0.5, 0.4369], ["Ga", 0.5, 0.8333, 0.4369], ["Ga", 0.5, 0.3333, 0.4369], ["Ga", 0.6667, 0.6667, 0.4369], ["Ga", 0.8333, 1.0, 0.4369], ["Ga", 0.6667, 0.1667, 0.4369], ["Ga", 0.8333, 0.5, 0.4369], ["Ga", 0.0, 0.8333, 0.4369], ["Ga", 1.0, 0.3333, 0.4369], ["N", 0.0, 0.5, 0.4231], ["N", 0.1667, 0.8333, 0.4231], ["N", 0.0, 0.0, 0.4231], ["N", 0.1667, 0.3333, 0.4231], ["N", 0.3333, 0.6667, 0.4231], ["N", 0.3333, 0.1667, 0.4231], ["N", 0.5, 0.5, 0.4231], ["N", 0.6667, 0.8333, 0.4231], ["N", 0.5, 0.0, 0.4231], ["N", 0.6667, 0.3333, 0.4231], ["N", 0.8333, 0.6667, 0.4231], ["N", 0.8333, 0.1667, 0.4231], ["Ga", 0.0, 0.5, 0.3809], ["Ga", 0.1667, 0.8333, 0.3809], ["Ga", 0.0, 0.0, 0.3809], ["Ga", 0.1667, 0.3333, 0.3809], ["Ga", 0.3333, 0.6667, 0.3809], ["Ga", 0.3333, 0.1667, 0.3809], ["Ga", 0.5, 0.5, 0.3809], ["Ga", 0.6667, 0.8333, 0.3809], ["Ga", 0.5, 0.0, 0.3809], ["Ga", 0.6667, 0.3333, 0.3809], ["Ga", 0.8333, 0.6667, 0.3809], ["Ga", 0.8333, 0.1667, 0.3809], ["N", 0.1667, 0.6667, 0.3671], ["N", 0.3333, 1.0, 0.3671], ["N", 0.1667, 0.1667, 0.3671], ["N", 0.3333, 0.5, 0.3671], ["N", 0.5, 0.8333, 0.3671], ["N", 0.5, 0.3333, 0.3671], ["N", 0.6667, 0.6667, 0.3671], ["N", 0.8333, 1.0, 0.3671], ["N", 0.6667, 0.1667, 0.3671], ["N", 0.8333, 0.5, 0.3671], ["N", 0.0, 0.8333, 0.3671], ["N", 1.0, 0.3333, 0.3671], ["H", 0.3333, 1.0, 0.3451], ["H", 0.1667, 0.1667, 0.3451], ["H", 0.3333, 0.5, 0.3451], ["H", 0.5, 0.8333, 0.3451], ["H", 0.6667, 0.6667, 0.3451], ["H", 0.6667, 0.1667, 0.3451], ["H", 0.8333, 0.5, 0.3451], ["H", 0.0, 0.8333, 0.3451], ["H", 1.0, 0.3333, 0.3451], ["Ga", 0.0065, 0.5032, 0.0], ["Ga", 0.1714, 0.8319, 0.0019], ["Ga", 0.0036, 0.0008, 1.0], ["Ga", 0.1663, 0.3349, 0.9997], ["Ga", 0.3413, 0.6677, 0.0037], ["Ga", 0.335, 0.168, 0.0015], ["Ga", 0.5013, 0.5018, 0.0008], ["Ga", 0.6702, 0.8337, 0.9998], ["Ga", 0.5024, 0.0015, 0.9974], ["Ga", 0.6688, 0.3308, 0.0009], ["Ga", 0.8358, 0.669, 0.9997], ["Ga", 0.8348, 0.1676, 0.998], ["N", 0.1709, 0.6668, 0.0148], ["N", 0.3365, 0.0007, 0.0136], ["N", 0.1667, 0.1671, 0.0142], ["N", 0.3349, 0.4983, 0.0151], ["N", 0.5071, 0.8393, 0.0139], ["N", 0.5031, 0.3343, 0.014], ["N", 0.6697, 0.668, 0.0143], ["N", 0.8369, 0.0015, 0.0127], ["N", 0.6679, 0.1652, 0.0137], ["N", 0.8373, 0.5018, 0.0126], ["N", 0.0035, 0.8328, 0.0136], ["N", 0.9994, 0.3345, 0.0139], ["Ga", 0.1666, 0.6662, 0.0567], ["Ga", 0.3347, 0.0003, 0.056], ["Ga", 0.1664, 0.1669, 0.0561], ["Ga", 0.3333, 0.499, 0.0566], ["Ga", 0.5021, 0.8356, 0.056], ["Ga", 0.5006, 0.3337, 0.0562], ["Ga", 0.6671, 0.6671, 0.0561], ["Ga", 0.834, 0.001, 0.0554], ["Ga", 0.6667, 0.1658, 0.0556], ["Ga", 0.8339, 0.5002, 0.0556], ["Ga", 0.0, 0.8333, 0.056], ["Ga", 0.9997, 0.3331, 0.0557], ["N", 0.0, 0.5, 0.0698], ["N", 0.1667, 0.8333, 0.0698], ["N", 0.0, 0.0, 0.0698], ["N", 0.1667, 0.3333, 0.0698], ["N", 0.3333, 0.6667, 0.0698], ["N", 0.3333, 0.1667, 0.0698], ["N", 0.5, 0.5, 0.0698], ["N", 0.6667, 0.8333, 0.0698], ["N", 0.5, 0.0, 0.0698], ["N", 0.6667, 0.3333, 0.0698], ["N", 0.8333, 0.6667, 0.0698], ["N", 0.8333, 0.1667, 0.0698], ["Ga", 0.0, 0.5, 0.112], ["Ga", 0.1667, 0.8333, 0.112], ["Ga", 0.0, 0.0, 0.112], ["Ga", 0.1667, 0.3333, 0.112], ["Ga", 0.3333, 0.6667, 0.112], ["Ga", 0.3333, 0.1667, 0.112], ["Ga", 0.5, 0.5, 0.112], ["Ga", 0.6667, 0.8333, 0.112], ["Ga", 0.5, 0.0, 0.112], ["Ga", 0.6667, 0.3333, 0.112], ["Ga", 0.8333, 0.6667, 0.112], ["Ga", 0.8333, 0.1667, 0.112], ["N", 0.1667, 0.6667, 0.1258], ["N", 0.3333, 1.0, 0.1258], ["N", 0.1667, 0.1667, 0.1258], ["N", 0.3333, 0.5, 0.1258], ["N", 0.5, 0.8333, 0.1258], ["N", 0.5, 0.3333, 0.1258], ["N", 0.6667, 0.6667, 0.1258], ["N", 0.8333, 1.0, 0.1258], ["N", 0.6667, 0.1667, 0.1258], ["N", 0.8333, 0.5, 0.1258], ["N", 0.0, 0.8333, 0.1258], ["N", 1.0, 0.3333, 0.1258], ["Ga", 0.1667, 0.6667, 0.168], ["Ga", 0.3333, 1.0, 0.168], ["Ga", 0.1667, 0.1667, 0.168], ["Ga", 0.3333, 0.5, 0.168], ["Ga", 0.5, 0.8333, 0.168], ["Ga", 0.5, 0.3333, 0.168], ["Ga", 0.6667, 0.6667, 0.168], ["Ga", 0.8333, 1.0, 0.168], ["Ga", 0.6667, 0.1667, 0.168], ["Ga", 0.8333, 0.5, 0.168], ["Ga", 0.0, 0.8333, 0.168], ["Ga", 1.0, 0.3333, 0.168], ["N", 0.0, 0.5, 0.1818], ["N", 0.1667, 0.8333, 0.1818], ["N", 0.0, 0.0, 0.1818], ["N", 0.1667, 0.3333, 0.1818], ["N", 0.3333, 0.6667, 0.1818], ["N", 0.3333, 0.1667, 0.1818], ["N", 0.5, 0.5, 0.1818], ["N", 0.6667, 0.8333, 0.1818], ["N", 0.5, 0.0, 0.1818], ["N", 0.6667, 0.3333, 0.1818], ["N", 0.8333, 0.6667, 0.1818], ["N", 0.8333, 0.1667, 0.1818], ["Ga", 0.0, 0.5, 0.2239], ["Ga", 0.1667, 0.8333, 0.2239], ["Ga", 0.0, 0.0, 0.2239], ["Ga", 0.1667, 0.3333, 0.2239], ["Ga", 0.3333, 0.6667, 0.2239], ["Ga", 0.3333, 0.1667, 0.2239], ["Ga", 0.5, 0.5, 0.2239], ["Ga", 0.6667, 0.8333, 0.2239], ["Ga", 0.5, 0.0, 0.2239], ["Ga", 0.6667, 0.3333, 0.2239], ["Ga", 0.8333, 0.6667, 0.2239], ["Ga", 0.8333, 0.1667, 0.2239], ["N", 0.1667, 0.6667, 0.2377], ["N", 0.3333, 1.0, 0.2377], ["N", 0.1667, 0.1667, 0.2377], ["N", 0.3333, 0.5, 0.2377], ["N", 0.5, 0.8333, 0.2377], ["N", 0.5, 0.3333, 0.2377], ["N", 0.6667, 0.6667, 0.2377], ["N", 0.8333, 1.0, 0.2377], ["N", 0.6667, 0.1667, 0.2377], ["N", 0.8333, 0.5, 0.2377], ["N", 0.0, 0.8333, 0.2377], ["N", 1.0, 0.3333, 0.2377], ["H", 0.3333, 1.0, 0.2597], ["H", 0.1667, 0.1667, 0.2597], ["H", 0.3333, 0.5, 0.2597], ["H", 0.5, 0.8333, 0.2597], ["H", 0.6667, 0.6667, 0.2597], ["H", 0.6667, 0.1667, 0.2597], ["H", 0.8333, 0.5, 0.2597], ["H", 0.0, 0.8333, 0.2597], ["H", 1.0, 0.3333, 0.2597], ["O", 0.6428, 0.6898, 0.7958], ["Zr", 0.9927, 0.8324, 0.6669], ["Zr", 0.8937, 0.4568, 0.7842], ["Zr", 0.463, 0.5584, 0.7737], ["Zr", 0.7418, 0.8912, 0.7255], ["O", 0.5219, 0.0289, 0.6466], ["O", 0.1723, 0.1, 0.7482], ["O", 0.6688, 0.6524, 0.9111], ["O", 0.4156, 0.2267, 0.6959], ["O", 0.7815, 0.5248, 0.802], ["O", 0.1666, 0.3373, 0.6457], ["Zr", 0.5773, 0.3276, 0.7273], ["O", 0.5764, 0.8669, 0.9093], ["O", 0.818, 0.3048, 0.826], ["Zr", 0.1216, 0.0438, 0.817], ["Al", 0.3781, 0.4567, 0.8388], ["Zr", 0.9935, 0.3472, 0.937], ["O", 0.4193, 0.9178, 0.6985], ["O", 0.0014, 0.5082, 0.6465], ["Zr", 0.1025, 0.8534, 0.8755], ["O", 0.977, 0.1715, 0.8479], ["O", 0.6749, 0.8196, 0.9592], ["O", 0.983, 0.3143, 0.6915], ["N", 0.1602, 0.0525, 0.86], ["N", 0.7225, 0.034, 0.687], ["Zr", 0.9386, 0.1119, 0.6726], ["O", 0.8208, 0.6666, 0.9592], ["O", 0.0011, 0.8293, 0.9127], ["O", 0.501, 0.3483, 0.9122], ["O", 0.6591, 0.4933, 0.6922], ["N", 0.4986, 0.5019, 0.9597], ["Zr", 0.101, 0.2484, 0.7584], ["N", 0.463, 0.7224, 0.743], ["Zr", 0.6386, 0.6323, 0.6662], ["N", 0.2793, 0.6777, 0.9099], ["N", 0.1747, 0.6065, 0.7115], ["O", 0.8376, 0.8274, 0.7523], ["O", 0.4667, 0.1351, 0.7466], ["O", 0.1553, 0.9274, 0.7033], ["O", 0.2834, 0.0618, 0.7982], ["Zr", 0.835, 0.8427, 0.9323], ["O", 0.934, 0.2801, 0.7703], ["Zr", 0.3228, 0.3152, 0.6718], ["Al", 0.2091, 0.6814, 0.9461], ["Zr", 0.2334, 0.6545, 0.829], ["N", 0.8183, 0.6517, 0.646], ["O", 0.0482, 0.1554, 0.7963], ["N", 0.1598, 0.3376, 0.9595], ["O", 0.0905, 0.5519, 0.7991], ["Zr", 0.3149, 0.3366, 0.9389], ["O", 0.894, 0.0028, 0.9042], ["O", 0.2173, 0.1602, 0.9119], ["Zr", 0.6571, 0.4946, 0.9403], ["Zr", 0.0533, 0.146, 0.8838], ["O", 0.6396, 0.8001, 0.6415], ["O", 0.3227, 0.482, 0.6928], ["O", 0.9542, 0.1198, 0.7292], ["Zr", 0.0994, 0.7255, 0.7273], ["O", 0.3983, 0.5119, 0.9053], ["O", 0.336, 0.6795, 0.649], ["O", 0.1188, 0.3452, 0.9011], ["O", 0.401, 0.6794, 0.8027], ["Zr", 0.1814, 0.9799, 0.9387], ["Zr", 0.3314, 0.0194, 0.6732], ["Al", 0.2977, 0.0518, 0.7612], ["Zr", 0.4626, 0.9089, 0.7416], ["O", 0.9706, 0.8485, 0.8149], ["N", 0.1835, 0.8793, 0.647], ["O", 0.4829, 0.4793, 0.6437], ["O", 0.9805, 0.9942, 0.6421], ["O", 0.6681, 0.3325, 0.9598], ["N", 0.9035, 0.9161, 0.6949], ["Zr", 0.4293, 0.8908, 0.8891], ["Zr", 0.5656, 0.7828, 0.829], ["O", 0.2506, 0.5032, 0.8526], ["O", 0.3375, 0.173, 0.6438], ["O", 0.12, 0.7157, 0.8522], ["O", 0.7648, 0.3551, 0.7467], ["O", 0.0046, 0.9673, 0.9596], ["O", 0.9588, 0.6447, 0.7597], ["Zr", 0.3834, 0.1728, 0.8845], ["O", 0.1426, 0.1669, 0.6898], ["O", 0.7129, 0.2752, 0.6942], ["N", 0.2763, 0.9544, 0.9003], ["N", 0.8312, 0.1868, 0.9576], ["Al", 0.5543, 0.5032, 0.8822], ["N", 0.4253, 0.8235, 0.8494], ["Zr", 0.5362, 0.8589, 0.6708], ["O", 0.6916, 0.4655, 0.8727], ["Al", 0.071, 0.0287, 0.7159], ["O", 0.26, 0.876, 0.7535], ["O", 0.3533, 0.6847, 0.964], ["O", 0.9585, 0.6589, 0.6938], ["Al", 0.2511, 0.5188, 0.8911], ["O", 0.258, 0.4387, 0.7502], ["Zr", 0.8708, 0.1641, 0.8131], ["Zr", 0.8353, 0.7137, 0.7865], ["O", 0.5106, 0.023, 0.9578], ["O", 0.4001, 0.3425, 0.8616], ["O", 0.6986, 0.3203, 0.6423], ["Zr", 0.6677, 0.1738, 0.9347], ["O", 0.8336, 0.1679, 0.6411], ["N", 0.6738, 0.0255, 0.745], ["O", 0.3541, 0.4103, 0.8032], ["O", 0.5373, 0.6071, 0.8526], ["Al", 0.6955, 0.1692, 0.6618], ["Zr", 0.4923, 0.6928, 0.9328], ["Zr", 0.1488, 0.4957, 0.6728], ["O", 0.3136, 0.1615, 0.9614], ["Al", 0.3143, 0.5758, 0.7242], ["O", 0.7173, 0.9756, 0.8176], ["Zr", 0.8204, 0.4837, 0.6712], ["Zr", 0.8117, 0.2111, 0.7268], ["N", 0.8364, 0.3251, 0.9064], ["Zr", 0.7379, 0.3178, 0.8695], ["O", 0.1887, 0.8221, 0.9605], ["O", 0.5985, 0.7438, 0.6953], ["O", 0.5372, 0.4543, 0.7495], ["O", 0.0484, 0.5324, 0.9587], ["N", 0.5541, 0.1365, 0.8843]]}, "structure_after_r2scan": {"lattice_angstrom": [[9.567, 5.524, 0.0], [-9.567, 5.524, 0.0], [0.0, 0.0, 46.39]], "sites_fractional": [["Ga", 0.9993, 0.5028, 0.6057], ["Ga", 0.1688, 0.8383, 0.6072], ["Ga", 0.9984, 0.0012, 0.6031], ["Ga", 0.1654, 0.3348, 0.6054], ["Ga", 0.3325, 0.6696, 0.6083], ["Ga", 0.3319, 0.1666, 0.6041], ["Ga", 0.4959, 0.4972, 0.6035], ["Ga", 0.665, 0.8318, 0.6027], ["Ga", 0.5014, 0.0052, 0.6041], ["Ga", 0.6686, 0.333, 0.6034], ["Ga", 0.8299, 0.6647, 0.6048], ["Ga", 0.8348, 0.1687, 0.6018], ["N", 0.1674, 0.6701, 0.5926], ["N", 0.3347, 0.0021, 0.5908], ["N", 0.1664, 0.1695, 0.5908], ["N", 0.3316, 0.5032, 0.5917], ["N", 0.4969, 0.8352, 0.5918], ["N", 0.5007, 0.333, 0.5908], ["N", 0.6636, 0.6637, 0.5902], ["N", 0.8307, 0.9991, 0.5897], ["N", 0.6663, 0.1665, 0.5895], ["N", 0.8343, 0.5013, 0.5906], ["N", 0.9988, 0.8326, 0.5913], ["N", 0.0023, 0.3383, 0.5907], ["Ga", 0.1672, 0.6676, 0.5501], ["Ga", 0.3331, 0.9998, 0.549], ["Ga", 0.1668, 0.1676, 0.5488], ["Ga", 0.3327, 0.5011, 0.5494], ["Ga", 0.4984, 0.8331, 0.5493], ["Ga", 0.5002, 0.3332, 0.5488], ["Ga", 0.6667, 0.666, 0.5485], ["Ga", 0.833, 0.9996, 0.5481], ["Ga", 0.666, 0.1663, 0.5481], ["Ga", 0.8342, 0.5006, 0.5488], ["Ga", 0.0002, 0.8327, 0.5493], ["Ga", 0.0012, 0.3351, 0.5488], ["N", 0.0, 0.5, 0.535], ["N", 0.1667, 0.8333, 0.535], ["N", 0.0, 0.0, 0.535], ["N", 0.1667, 0.3333, 0.535], ["N", 0.3333, 0.6667, 0.535], ["N", 0.3333, 0.1667, 0.535], ["N", 0.5, 0.5, 0.535], ["N", 0.6667, 0.8333, 0.535], ["N", 0.5, 0.0, 0.535], ["N", 0.6667, 0.3333, 0.535], ["N", 0.8333, 0.6667, 0.535], ["N", 0.8333, 0.1667, 0.535], ["Ga", 0.0, 0.5, 0.4928], ["Ga", 0.1667, 0.8333, 0.4928], ["Ga", 0.0, 0.0, 0.4928], ["Ga", 0.1667, 0.3333, 0.4928], ["Ga", 0.3333, 0.6667, 0.4928], ["Ga", 0.3333, 0.1667, 0.4928], ["Ga", 0.5, 0.5, 0.4928], ["Ga", 0.6667, 0.8333, 0.4928], ["Ga", 0.5, 0.0, 0.4928], ["Ga", 0.6667, 0.3333, 0.4928], ["Ga", 0.8333, 0.6667, 0.4928], ["Ga", 0.8333, 0.1667, 0.4928], ["N", 0.1667, 0.6667, 0.4791], ["N", 0.3333, 1.0, 0.4791], ["N", 0.1667, 0.1667, 0.4791], ["N", 0.3333, 0.5, 0.4791], ["N", 0.5, 0.8333, 0.4791], ["N", 0.5, 0.3333, 0.4791], ["N", 0.6667, 0.6667, 0.4791], ["N", 0.8333, 1.0, 0.4791], ["N", 0.6667, 0.1667, 0.4791], ["N", 0.8333, 0.5, 0.4791], ["N", 0.0, 0.8333, 0.4791], ["N", 1.0, 0.3333, 0.4791], ["Ga", 0.1667, 0.6667, 0.4369], ["Ga", 0.3333, 1.0, 0.4369], ["Ga", 0.1667, 0.1667, 0.4369], ["Ga", 0.3333, 0.5, 0.4369], ["Ga", 0.5, 0.8333, 0.4369], ["Ga", 0.5, 0.3333, 0.4369], ["Ga", 0.6667, 0.6667, 0.4369], ["Ga", 0.8333, 1.0, 0.4369], ["Ga", 0.6667, 0.1667, 0.4369], ["Ga", 0.8333, 0.5, 0.4369], ["Ga", 0.0, 0.8333, 0.4369], ["Ga", 1.0, 0.3333, 0.4369], ["N", 0.0, 0.5, 0.4231], ["N", 0.1667, 0.8333, 0.4231], ["N", 0.0, 0.0, 0.4231], ["N", 0.1667, 0.3333, 0.4231], ["N", 0.3333, 0.6667, 0.4231], ["N", 0.3333, 0.1667, 0.4231], ["N", 0.5, 0.5, 0.4231], ["N", 0.6667, 0.8333, 0.4231], ["N", 0.5, 0.0, 0.4231], ["N", 0.6667, 0.3333, 0.4231], ["N", 0.8333, 0.6667, 0.4231], ["N", 0.8333, 0.1667, 0.4231], ["Ga", 0.0, 0.5, 0.3809], ["Ga", 0.1667, 0.8333, 0.3809], ["Ga", 0.0, 0.0, 0.3809], ["Ga", 0.1667, 0.3333, 0.3809], ["Ga", 0.3333, 0.6667, 0.3809], ["Ga", 0.3333, 0.1667, 0.3809], ["Ga", 0.5, 0.5, 0.3809], ["Ga", 0.6667, 0.8333, 0.3809], ["Ga", 0.5, 0.0, 0.3809], ["Ga", 0.6667, 0.3333, 0.3809], ["Ga", 0.8333, 0.6667, 0.3809], ["Ga", 0.8333, 0.1667, 0.3809], ["N", 0.1667, 0.6667, 0.3671], ["N", 0.3333, 1.0, 0.3671], ["N", 0.1667, 0.1667, 0.3671], ["N", 0.3333, 0.5, 0.3671], ["N", 0.5, 0.8333, 0.3671], ["N", 0.5, 0.3333, 0.3671], ["N", 0.6667, 0.6667, 0.3671], ["N", 0.8333, 1.0, 0.3671], ["N", 0.6667, 0.1667, 0.3671], ["N", 0.8333, 0.5, 0.3671], ["N", 0.0, 0.8333, 0.3671], ["N", 1.0, 0.3333, 0.3671], ["H", 0.3333, 1.0, 0.3451], ["H", 0.1667, 0.1667, 0.3451], ["H", 0.3333, 0.5, 0.3451], ["H", 0.5, 0.8333, 0.3451], ["H", 0.6667, 0.6667, 0.3451], ["H", 0.6667, 0.1667, 0.3451], ["H", 0.8333, 0.5, 0.3451], ["H", 0.0, 0.8333, 0.3451], ["H", 1.0, 0.3333, 0.3451], ["Ga", 0.004, 0.5008, 0.0001], ["Ga", 0.1691, 0.8292, 0.002], ["Ga", 0.0006, 0.998, 0.9996], ["Ga", 0.164, 0.3328, 0.9995], ["Ga", 0.339, 0.666, 0.0039], ["Ga", 0.3321, 0.1646, 0.0015], ["Ga", 0.4989, 0.4993, 0.0006], ["Ga", 0.6674, 0.831, 0.9996], ["Ga", 0.5003, 0.9993, 0.9981], ["Ga", 0.6658, 0.3284, 0.0009], ["Ga", 0.8326, 0.6658, 0.9995], ["Ga", 0.8321, 0.1659, 0.9978], ["N", 0.1688, 0.6645, 0.015], ["N", 0.334, 0.998, 0.0139], ["N", 0.1641, 0.1645, 0.0141], ["N", 0.3328, 0.4965, 0.0152], ["N", 0.5054, 0.8371, 0.0141], ["N", 0.5002, 0.3313, 0.0141], ["N", 0.6675, 0.6657, 0.0143], ["N", 0.8345, 0.9993, 0.0125], ["N", 0.6661, 0.1638, 0.0139], ["N", 0.835, 0.4993, 0.0127], ["N", 0.001, 0.8302, 0.0135], ["N", 0.9973, 0.3325, 0.0139], ["Ga", 0.1663, 0.666, 0.0568], ["Ga", 0.3344, 0.0001, 0.056], ["Ga", 0.1659, 0.1666, 0.0559], ["Ga", 0.333, 0.4985, 0.0565], ["Ga", 0.502, 0.8354, 0.056], ["Ga", 0.5002, 0.3333, 0.0561], ["Ga", 0.6667, 0.6668, 0.056], ["Ga", 0.8335, 0.0005, 0.0552], ["Ga", 0.6668, 0.1659, 0.0556], ["Ga", 0.8337, 0.5001, 0.0555], ["Ga", 0.9997, 0.833, 0.0558], ["Ga", 0.9994, 0.3328, 0.0556], ["N", 0.0, 0.5, 0.0698], ["N", 0.1667, 0.8333, 0.0698], ["N", 0.0, 0.0, 0.0698], ["N", 0.1667, 0.3333, 0.0698], ["N", 0.3333, 0.6667, 0.0698], ["N", 0.3333, 0.1667, 0.0698], ["N", 0.5, 0.5, 0.0698], ["N", 0.6667, 0.8333, 0.0698], ["N", 0.5, 0.0, 0.0698], ["N", 0.6667, 0.3333, 0.0698], ["N", 0.8333, 0.6667, 0.0698], ["N", 0.8333, 0.1667, 0.0698], ["Ga", 0.0, 0.5, 0.112], ["Ga", 0.1667, 0.8333, 0.112], ["Ga", 0.0, 0.0, 0.112], ["Ga", 0.1667, 0.3333, 0.112], ["Ga", 0.3333, 0.6667, 0.112], ["Ga", 0.3333, 0.1667, 0.112], ["Ga", 0.5, 0.5, 0.112], ["Ga", 0.6667, 0.8333, 0.112], ["Ga", 0.5, 0.0, 0.112], ["Ga", 0.6667, 0.3333, 0.112], ["Ga", 0.8333, 0.6667, 0.112], ["Ga", 0.8333, 0.1667, 0.112], ["N", 0.1667, 0.6667, 0.1258], ["N", 0.3333, 1.0, 0.1258], ["N", 0.1667, 0.1667, 0.1258], ["N", 0.3333, 0.5, 0.1258], ["N", 0.5, 0.8333, 0.1258], ["N", 0.5, 0.3333, 0.1258], ["N", 0.6667, 0.6667, 0.1258], ["N", 0.8333, 1.0, 0.1258], ["N", 0.6667, 0.1667, 0.1258], ["N", 0.8333, 0.5, 0.1258], ["N", 0.0, 0.8333, 0.1258], ["N", 1.0, 0.3333, 0.1258], ["Ga", 0.1667, 0.6667, 0.168], ["Ga", 0.3333, 1.0, 0.168], ["Ga", 0.1667, 0.1667, 0.168], ["Ga", 0.3333, 0.5, 0.168], ["Ga", 0.5, 0.8333, 0.168], ["Ga", 0.5, 0.3333, 0.168], ["Ga", 0.6667, 0.6667, 0.168], ["Ga", 0.8333, 1.0, 0.168], ["Ga", 0.6667, 0.1667, 0.168], ["Ga", 0.8333, 0.5, 0.168], ["Ga", 0.0, 0.8333, 0.168], ["Ga", 1.0, 0.3333, 0.168], ["N", 0.0, 0.5, 0.1818], ["N", 0.1667, 0.8333, 0.1818], ["N", 0.0, 0.0, 0.1818], ["N", 0.1667, 0.3333, 0.1818], ["N", 0.3333, 0.6667, 0.1818], ["N", 0.3333, 0.1667, 0.1818], ["N", 0.5, 0.5, 0.1818], ["N", 0.6667, 0.8333, 0.1818], ["N", 0.5, 0.0, 0.1818], ["N", 0.6667, 0.3333, 0.1818], ["N", 0.8333, 0.6667, 0.1818], ["N", 0.8333, 0.1667, 0.1818], ["Ga", 0.0, 0.5, 0.2239], ["Ga", 0.1667, 0.8333, 0.2239], ["Ga", 0.0, 0.0, 0.2239], ["Ga", 0.1667, 0.3333, 0.2239], ["Ga", 0.3333, 0.6667, 0.2239], ["Ga", 0.3333, 0.1667, 0.2239], ["Ga", 0.5, 0.5, 0.2239], ["Ga", 0.6667, 0.8333, 0.2239], ["Ga", 0.5, 0.0, 0.2239], ["Ga", 0.6667, 0.3333, 0.2239], ["Ga", 0.8333, 0.6667, 0.2239], ["Ga", 0.8333, 0.1667, 0.2239], ["N", 0.1667, 0.6667, 0.2377], ["N", 0.3333, 1.0, 0.2377], ["N", 0.1667, 0.1667, 0.2377], ["N", 0.3333, 0.5, 0.2377], ["N", 0.5, 0.8333, 0.2377], ["N", 0.5, 0.3333, 0.2377], ["N", 0.6667, 0.6667, 0.2377], ["N", 0.8333, 1.0, 0.2377], ["N", 0.6667, 0.1667, 0.2377], ["N", 0.8333, 0.5, 0.2377], ["N", 0.0, 0.8333, 0.2377], ["N", 1.0, 0.3333, 0.2377], ["H", 0.3333, 1.0, 0.2597], ["H", 0.1667, 0.1667, 0.2597], ["H", 0.3333, 0.5, 0.2597], ["H", 0.5, 0.8333, 0.2597], ["H", 0.6667, 0.6667, 0.2597], ["H", 0.6667, 0.1667, 0.2597], ["H", 0.8333, 0.5, 0.2597], ["H", 0.0, 0.8333, 0.2597], ["H", 1.0, 0.3333, 0.2597], ["O", 0.6346, 0.6784, 0.797], ["Zr", 0.9895, 0.8323, 0.6659], ["Zr", 0.8933, 0.4559, 0.7828], ["Zr", 0.4545, 0.5514, 0.7739], ["Zr", 0.7444, 0.8928, 0.7255], ["O", 0.5204, 0.0293, 0.6464], ["O", 0.1647, 0.0962, 0.7473], ["O", 0.6591, 0.644, 0.9112], ["O", 0.4102, 0.2238, 0.6959], ["O", 0.7817, 0.5182, 0.8027], ["O", 0.1645, 0.3364, 0.6458], ["Zr", 0.5708, 0.3246, 0.7277], ["O", 0.5684, 0.8564, 0.9098], ["O", 0.8172, 0.2923, 0.8287], ["Zr", 0.1047, 0.0394, 0.8181], ["Al", 0.3688, 0.448, 0.8388], ["Zr", 0.9869, 0.3417, 0.9366], ["O", 0.4173, 0.9143, 0.6984], ["O", 0.9988, 0.5091, 0.6463], ["Zr", 0.0964, 0.8425, 0.8758], ["O", 0.9796, 0.1439, 0.8451], ["O", 0.6678, 0.8117, 0.9594], ["O", 0.9802, 0.3161, 0.6914], ["N", 0.1564, 0.0414, 0.8609], ["N", 0.7208, 0.0362, 0.6864], ["Zr", 0.9373, 0.1156, 0.6728], ["O", 0.8125, 0.657, 0.9593], ["O", 0.9928, 0.8206, 0.9129], ["O", 0.4905, 0.3374, 0.9127], ["O", 0.6557, 0.4935, 0.6923], ["N", 0.4929, 0.493, 0.9598], ["Zr", 0.0921, 0.2431, 0.7564], ["N", 0.4541, 0.7159, 0.7442], ["Zr", 0.6353, 0.6329, 0.6668], ["N", 0.2735, 0.6668, 0.9106], ["N", 0.173, 0.6073, 0.7111], ["O", 0.8269, 0.8196, 0.7529], ["O", 0.4592, 0.14, 0.7484], ["O", 0.156, 0.9274, 0.7022], ["O", 0.2641, 0.0541, 0.7986], ["Zr", 0.8262, 0.8353, 0.9318], ["O", 0.9247, 0.2757, 0.7698], ["Zr", 0.3217, 0.3156, 0.6718], ["Al", 0.2043, 0.6751, 0.9462], ["Zr", 0.2279, 0.6467, 0.8292], ["N", 0.8143, 0.6514, 0.6461], ["O", 0.0394, 0.1496, 0.7936], ["N", 0.156, 0.3335, 0.9593], ["O", 0.0869, 0.5457, 0.7991], ["Zr", 0.3091, 0.3271, 0.939], ["O", 0.8858, 0.9963, 0.9041], ["O", 0.2091, 0.1503, 0.9123], ["Zr", 0.6523, 0.4869, 0.9395], ["Zr", 0.0482, 0.1359, 0.8836], ["O", 0.6372, 0.799, 0.6417], ["O", 0.3217, 0.4826, 0.6928], ["O", 0.9404, 0.1158, 0.7283], ["Zr", 0.0957, 0.7244, 0.7266], ["O", 0.3886, 0.5006, 0.9055], ["O", 0.3312, 0.6767, 0.6487], ["O", 0.1069, 0.3346, 0.9003], ["O", 0.3957, 0.6721, 0.8037], ["Zr", 0.1719, 0.9702, 0.9387], ["Zr", 0.3322, 0.0191, 0.6727], ["Al", 0.2889, 0.0494, 0.7619], ["Zr", 0.4541, 0.8987, 0.7419], ["O", 0.9558, 0.843, 0.8153], ["N", 0.182, 0.8779, 0.647], ["O", 0.4814, 0.4803, 0.644], ["O", 0.9796, 0.9962, 0.6422], ["O", 0.6605, 0.3269, 0.9602], ["N", 0.905, 0.9157, 0.6951], ["Zr", 0.4243, 0.8832, 0.8893], ["Zr", 0.5622, 0.7754, 0.8292], ["O", 0.2414, 0.4938, 0.8527], ["O", 0.3352, 0.173, 0.6437], ["O", 0.1126, 0.7033, 0.853], ["O", 0.7567, 0.3517, 0.7465], ["O", 0.995, 0.9596, 0.9597], ["O", 0.9554, 0.6405, 0.7593], ["Zr", 0.3748, 0.1624, 0.8845], ["O", 0.1409, 0.1713, 0.6905], ["O", 0.7071, 0.2743, 0.6939], ["N", 0.2698, 0.9446, 0.9012], ["N", 0.8264, 0.1828, 0.9574], ["Al", 0.5416, 0.4918, 0.8823], ["N", 0.42, 0.8154, 0.85], ["Zr", 0.5365, 0.8619, 0.6708], ["O", 0.6775, 0.4519, 0.8734], ["Al", 0.0747, 0.0268, 0.7144], ["O", 0.2541, 0.8756, 0.7531], ["O", 0.3493, 0.6809, 0.9645], ["O", 0.9544, 0.6586, 0.6936], ["Al", 0.2421, 0.5086, 0.891], ["O", 0.2522, 0.4345, 0.75], ["Zr", 0.865, 0.1558, 0.8121], ["Zr", 0.826, 0.7051, 0.7867], ["O", 0.5075, 0.0192, 0.9589], ["O", 0.386, 0.3324, 0.8622], ["O", 0.6967, 0.3213, 0.6422], ["Zr", 0.6591, 0.167, 0.9346], ["O", 0.8341, 0.1714, 0.6409], ["N", 0.6651, 0.0197, 0.7445], ["O", 0.347, 0.403, 0.8033], ["O", 0.5265, 0.5973, 0.8533], ["Al", 0.695, 0.1708, 0.6616], ["Zr", 0.4829, 0.6822, 0.9327], ["Zr", 0.1477, 0.4975, 0.6722], ["O", 0.305, 0.1521, 0.9618], ["Al", 0.309, 0.5721, 0.7242], ["O", 0.7104, 0.9688, 0.8175], ["Zr", 0.8161, 0.4822, 0.6715], ["Zr", 0.8018, 0.2066, 0.7265], ["N", 0.8281, 0.322, 0.9072], ["Zr", 0.7303, 0.3088, 0.8697], ["O", 0.1837, 0.8159, 0.9609], ["O", 0.5963, 0.7469, 0.6958], ["O", 0.5375, 0.4567, 0.7498], ["O", 0.0441, 0.5263, 0.9593], ["N", 0.5484, 0.1282, 0.8865]]}, "definitions": "The barrier for holes is the channel's valence edge less the insulator's, and that for electrons is the insulator's conduction edge less the channel's. By our own rule, the glass's valence edge passes over one filled level for every 20 anions, which in oxides usually puts it 0.2 to 0.7 eV under the highest, and with nitrogen can put it further. Its conduction edge passes over up to as many empty levels that are spread over fewer than ten atoms.", "run_times": ["r²SCAN and HSE06 on the channel's crystal (4 atoms): 11 s on 16 vCPUs (Intel Xeon).", "melt, quench and vibrations of the glass with PET-MAD, 6 runs (109 atoms): 1,829 to 2,073 s each on 4 vCPUs (AMD EPYC).", "r²SCAN relaxation of the glass in the DFT code, 6 runs (109 atoms): 206 to 485 s each on 16 vCPUs (AMD EPYC, Intel Xeon).", "levels of the glass in the DFT code, once with HSE06 and twice with dielectric-dependent PBE0, 6 runs (109 atoms): 236 to 750 s each on 16 vCPUs (AMD EPYC, Intel Xeon).", "melt and quench of the insulator on the channel with PET-MAD, 10 runs (288 atoms): 1,097 to 1,921 s each on 16 vCPUs (AMD EPYC, Intel Xeon).", "r²SCAN relaxation of the stack in the DFT code, 10 runs (378 atoms): 381 to 958 s each on 16 vCPUs (AMD EPYC, Intel Xeon)."]}